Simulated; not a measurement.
{"fragment": "Mo((CH3)3CN)(N(CH3)2)", "formula": "MoC6H15N2", "face": "Mo(111)", "about": "Part of a network of reactions for the thermal atomic layer deposition of Mo on itself. The slab was cut from the crystal at rev-vdW-DF2's lattice (a = 3.149 Å), and is 9.7 Å thick, with its lowest 50% of atoms held. In rev-vdW-DF2 its surface energy is 8% above that of the lowest face that was tried, (110). In rev-vdW-DF2's tests of this slab with Cl, CO and an adatom, a finer k-mesh than the energies' moved an energy of adsorption by up to 0.03 eV (1.5%), a wider cell (where the site was the same) by 0.010 eV (0.6%), and more held layers by 0.06 eV (3.7%), where the percentages are of those energies' mean size.", "method": "Plane-wave PAW DFT. rev-vdW-DF2 made the structures and vibrations, from starts that learned potentials proposed, and r²SCAN+rVV10, optB88-vdW and RPBE are single points on those structures. optB88-vdW is close kin to rev-vdW-DF2, so their agreement shows little, and RPBE has no dispersion, so it binds large fragments too weakly. A star marks what is adsorbed. Each fragment is alone in its cell on a clean face, where a film that grows is crowded and rough. Energies are electronic, with no zero-point energy unless they say so. The slab is Mo84, with its lowest 42 atoms held, in a cell of 1.20 nm² by 27.5 Å, with a dipole correction. Its k-mesh is 2×2 shifted for structures and 3×3 shifted for energies, which are extrapolated from a Gaussian smearing of 0.2 eV. Each energy had a search for lower electronic states. rev-vdW-DF2's also tested for a magnet, and the other methods have spin only where it found one. Free molecules and solids were relaxed in rev-vdW-DF2 too, in cells and meshes of their own, and each method has one cutoff for them and the slab. Atoms count as bonded within 1.22 times the sum of their covalent radii plus 0.1 Å, and hollows of different stacking aren't told apart. Wavenumbers are with the slab held still, so by the reduced mass the stretch of a bond to one of its atoms is too low, by up to about half where that atom is much the lighter.", "search": "The learned potential PET-MAD relaxed 112 starts, which were made by docking it at random sites. It then tried 96 changes to the lowest. Another learned potential relaxed 144 more starts. DFT relaxed 4 of the proposed structures.", "known_errors": ["Against 9 binding energies of H, O and small molecules on Ru, Rh and Ir, derived from measurements, the mean absolute error was 0.33 eV (29% of the mean size) in rev-vdW-DF2, 0.49 (43%) in r²SCAN+rVV10, 0.33 (29%) in optB88-vdW and 0.29 (25%) in RPBE. In rev-vdW-DF2, all of them were too strong. RPBE's error is mostly that of NH₃ and two alkanes, which it binds too weakly or not at all. In rev-vdW-DF2, 7 differences between them of over 0.2 eV (0.61 on average) were 25% off, and 100% had the right sign. So rev-vdW-DF2 missed our pass mark (0.2 eV and 25%, with differences under 50% off and 85% right in sign). Trends between faces are barely tested. No measured case had a halogen, a precursor or a large ligand, or was on Mo or a compound.", "In all 26 whole reactions that were checked against tabulated enthalpies (of metal halides, carbonyls and RuO₄), all four methods put the way from the gaseous precursor to the film too far uphill, by a mean 1.6 to 1.9 eV a molecule (47% to 57% of the mean size). Their spread doesn't show this error, and how it's shared among the steps is unknown.", "A random 75 early fragments were searched again, about three times as hard and from another seed. In rev-vdW-DF2 that found a state over 0.1 eV lower (3% of a mean formation energy) in 6 of them, by at most 0.8 eV. The larger ones among them had had about 50 to 65 starts on PET-MAD, where later ones have 112."], "first_starts_that_became_something_else_on_PET-MAD": {"MoH((CH3)3CN)(CH3NCH2)*": 1, "Mo((CH3)3CN)* + N(CH3)2*": 1}, "formation_energy_eV": {"reaction": "Mo(solid) + 6 CH4(g) + 2 NH3(g) → Mo((CH3)3CN)(N(CH3)2)* + 7.5 H2(g)", "rev-vdW-DF2": 1.46, "r²SCAN+rVV10": 1.73, "optB88-vdW": 1.31, "RPBE": 4.43, "range": "3.12 eV, 140% of their mean size (0.42 eV without RPBE)", "signs": "agree"}, "in_rev-vdW-DF2": {"bonded": "Mo to 7 Mo; C to 1 Mo; N to 2 Mo; N to 1 Mo", "bonds_to_the_slab_Å": {"Mo1–Mo(s)": [2.51, 2.65, 2.78, 2.79, 3.04, 3.09, 3.11], "C11–Mo(s)": [2.69], "N15–Mo(s)": [2.1, 2.19], "N20–Mo(s)": [2.19]}, "own_bonds_Å": {"C2–C6": 1.54, "C6–C7": 1.54, "C6–C11": 1.53, "Mo1–N15": 2.04, "C6–N15": 1.48, "Mo1–N20": 2.14, "C16–N20": 1.48, "N20–C21": 1.48}, "bader_charge_e": -0.93, "bader_charges_e": {"Mo1": 0.59, "C2": 0.01, "C6": 0.36, "C7": 0.0, "C11": -0.06, "N15": -1.23, "C16": 0.3, "N20": -1.12, "C21": 0.28}, "work_function_eV": {"clean": 4.27, "with_it": 3.42}, "d_band_centre_of_the_bonded_atoms_when_clean_eV": -0.16, "largest_move_of_a_slab_atom_Å": 0.14, "wavenumbers_cm-1": "61 68 85 97 100 121 144 150 172 188 203 212 216 245 248 258 284 292 330 360 398 446 477 484 501 554 765 877 890 898 920 950 984 999 1022 1063 1090 1114 1140 1190 1190 1214 1281 1335 1357 1373 1395 1396 1411 1416 1424 1427 1427 1435 1439 1442 1482 2730 2802 2868 2873 2904 2916 2922 2923 2966 2979 2985 2986 2988 2990 2998", "poses_and_their_eV_above_it_on_the_structures_mesh": [["Mo to 7 Mo; C to 1 Mo; N to 2 Mo; N to 1 Mo", 0.0], ["Mo to 7 Mo; N to 2 Mo; N to 1 Mo", 0.11]], "structure_Å": "Mo1 0.00 0.00 0.98; C2 3.07 0.44 3.38; H3 2.51 -0.50 3.52; H4 3.40 0.80 4.36; H5 3.96 0.21 2.77; C6 2.19 1.48 2.67; C7 0.95 1.78 3.52; H8 0.36 0.87 3.69; H9 0.30 2.52 3.01; H10 1.23 2.19 4.50; C11 2.99 2.77 2.47; H12 2.31 3.54 2.02; H13 3.89 2.55 1.85; H14 3.35 3.19 3.43; N15 1.78 0.93 1.35; C16 -2.37 -0.70 2.92; H17 -3.10 -1.49 3.21; H18 -2.90 0.06 2.33; H19 -1.99 -0.23 3.85; N20 -1.27 -1.28 2.13; C21 -0.56 -2.27 2.98; H22 -1.25 -3.08 3.28; H23 0.28 -2.71 2.43; H24 -0.18 -1.79 3.90; Mo(s) 0.00 -0.09 -1.53; Mo(s) 0.84 -2.50 -0.67; Mo(s) 1.74 1.92 -0.60; Mo(s) -2.55 0.41 -0.71; Mo(s) 2.57 -0.55 0.09; Mo(s) -1.73 -2.02 0.13; Mo(s) -0.91 2.32 0.06; Mo(s) 3.46 3.90 0.07"}, "run_times": ["a search for a fragment's poses with the learned potential PET-MAD (108 atoms): 823 s on 16 vCPUs (AMD EPYC).", "relaxations with a learned potential, and not DFT (108 atoms): 35 s on one shared H100.", "rev-vdW-DF2 relaxation of a slab, 5 runs (84 to 108 atoms): 71 to 1,138 s each on 16 vCPUs (AMD EPYC, Intel Xeon).", "rev-vdW-DF2 single point on a slab, with a search for lower electronic states, 3 runs (84 to 108 atoms): 73 to 651 s each on 16 vCPUs (AMD EPYC, Intel Xeon).", "r²SCAN+rVV10 single point on a slab, with a search for lower electronic states, 2 runs (84 to 108 atoms): 220 to 284 s each on 16 vCPUs (AMD EPYC).", "optB88-vdW single point on a slab, with a search for lower electronic states, 2 runs (84 to 108 atoms): 70 to 197 s each on 16 vCPUs (AMD EPYC).", "RPBE single point on a slab, with a search for lower electronic states, 2 runs (84 to 108 atoms): 80 to 189 s each on 16 vCPUs (AMD EPYC, Intel Xeon).", "rev-vdW-DF2 force constants of an adsorbate by finite differences in the DFT code, 4 runs (108 atoms): 890 to 2,595 s each on 16 vCPUs (AMD EPYC, Intel Xeon)."]}